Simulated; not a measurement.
{"formula": "MgTiAl2", "space_group": "P4/mmm", "property": "electric field gradients and quadrupole couplings", "method": {"name": "r²SCAN", "program": "dft", "known_error": "In our tests on 74 crystals, none a known magnet or with a U, 83 quadrupole couplings lay typically 10% from the measured ones, but small ones can be far off, and in four salts with nearly degenerate d orbitals Fe's Mössbauer splittings were mostly 1.6 to 3 times too large."}, "notes": ["The gradients are for atoms at rest. Vzz is the tensor's principal value of largest size. A coupling is the size of eQVzz/h, for the isotope's tabulated quadrupole moment Q (Stone, IAEA, INDC(NDS)-0833, 2021).", "The gradients are those of the magnetic state, whose order, uneven filling of the orbitals or slight distortion can give a site a gradient or an asymmetry that the structure's symmetry forbids. Where it makes a site's atoms differ, the largest is given. An NQR line leaves out the hyperfine field of that order, which would split it."], "caution": "Some of these results are doubtful; see the notes after them.", "structure": {"cell": {"a": 4.099, "c": 3.998}, "sites": [["Mg", "1a", 0, 0, 0], ["Ti", "1c", 0.5, 0.5, 0], ["Al", "2e", 0, 0.5, 0.5]], "relaxed_in": "r²SCAN", "starting_structure": "a calculated one from the Alexandria database"}, "values": {"sites": {"Mg": {"Vzz_1e21_V_per_m2": 0.99, "asymmetry": 0.0, "isotope": "25Mg", "quadrupole_coupling_size_MHz": 4.78, "highest_NQR_line_MHz": 1.43}, "Ti": {"Vzz_1e21_V_per_m2": 0.25, "asymmetry": 0.0, "isotope": "49Ti", "quadrupole_coupling_size_MHz": 1.47, "highest_NQR_line_MHz": 0.315}, "Al": {"Vzz_1e21_V_per_m2": 1.85, "asymmetry": 0.63, "Vzz_axis": "at right angles to c", "isotope": "27Al", "quadrupole_coupling_size_MHz": 6.55, "highest_NQR_line_MHz": 1.84}}}, "ground_state": {"method": "r²SCAN", "program": "dft", "energy_above_hull_meV_per_atom": 83, "magnetic_order": "antiferromagnetic"}, "notes_on_the_results": {"notes": ["By Löwdin's projections, Al's p orbital along the axis of Vzz holds 0.82 electrons, and the two across it 0.94 each on average. These counts move charge from anions to cations, so they compare only between sites with like neighbours, and to about 0.03 electron. In our tests an imbalance of under 0.2 electron followed the gradient poorly.", "At Mg and Ti, a coarser mesh of k-points may change the gradient by up to a quarter, or by 0.04 × 10²¹ V/m² where it is small.", "The remaining notes are on the crystal's structure and ground state.", "Only some starts reach its moments, and DFT often gives such a metal moments that the real one lacks, so this one's may not be real."]}, "run_times": {"this_property": ["r²SCAN single point with electric field gradients, 2 runs (8 atoms, spin-polarised): 27 s (1,408 k-points) and 43 s (2,744 k-points) on 16 vCPUs (AMD EPYC).", "r²SCAN single point (8 atoms, 1,536 k-points, spin-polarised): 29 s on 16 vCPUs (Intel Xeon).", "Together these used 26 vCPU-minutes."]}}